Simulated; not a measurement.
{"formula": "LiIn2NpCl6", "space_group": "C2/m", "property": "orbital make-up of the electronic states", "method": {"name": "r²SCAN+U (U = 1 eV on Np), with Löwdin's projections of the states", "program": "dft", "known_error": "We haven't tested it with a U on an f shell, and without a U another choice of orbitals often changes a share by 10 to 60% of itself, and typically moves a centre by 0.1 eV, or by 0.3 for an early metal's d and 0.7 for a metal's p."}, "notes": ["The DFT code projects the states on free atoms' orbitals, made orthogonal by Löwdin's method, and our own script averages over energy, so counts and shares are approximate.", "A shell's centre is the mean energy of the middle 80% of its filled states, over all its element's atoms, and its marks are the means around their 10% and 90% points. Its count includes its share of the bonds, so a formally empty shell has one too.", "Energies are from the valence-band top, and states are counted down to −12 eV, or −17 for In 5s, In 5p, Np 6d and Cl 3p. A shell may have gaps between its marks, so its centre is a mean and needn't be a level. Weight in a distant band can pull a mark far out, and the centre too.", "The U lowers the filled states of the shell that it acts on and raises the empty ones, so these figures depend on its size.", "In reality the 5f states of Np are much changed by spin–orbit coupling and by correlation, which are left out, so their figures are only a rough guide.", "The shares of the highest filled and the lowest empty state are means over any states that are degenerate with them. Those within 0.3 eV can differ, since a flatter band nearby can outweigh that state.", "The rest of the states lies in shells that aren't named, such as most elements' outer s, or in no orbital, as between the atoms. Most metals' empty p shells aren't projected on, so their neighbours' counts and shares take in part of that weight.", "The d shell of Np is wide enough to take in part of the neighbours' states, so its weight in the filled states can be too high.", "These states are calculated without spin–orbit coupling, which would split In 5p.", "The remaining notes are on the crystal's structure and ground state.", "The ground state's moments on neptunium are the spins alone, without the orbital moments that spin–orbit coupling brings. The real moments on neptunium, and their order, may be quite different, or they may vanish.", "With spin–orbit coupling a gap in r²SCAN+U is usually too narrow, so it needn't be nearer the real one than the gap without.", "r²SCAN+U can choose the wrong magnetic order, or give one to a crystal that really has none."], "caution": "The crystal's structure or ground state is in some doubt; see the notes after the results.", "structure": {"cell": {"a": 12.573, "b": 7.377, "c": 7.486, "beta": 125.55}, "sites": [["Li", "2a", 0, 0, 0], ["In", "4i", 0.2538, 0, 0.7803], ["Np", "2d", 0, 0.5, 0.5], ["Cl", "4i", 0.2396, 0, 0.3265], ["Cl", "8j", 0.0519, 0.2425, 0.8067]], "relaxed_in": "r²SCAN+U (U = 1 eV on Np)", "starting_structure": "a calculated one from the Alexandria database"}, "values": {"filled_shells": {"In 5s": {"electrons_per_atom": 1.9, "centre_eV": -2.73, "lower_mark_eV": -4.9, "upper_mark_eV": -1.2}, "In 5p": {"electrons_per_atom": 0.6, "centre_eV": null, "lower_mark_eV": null, "upper_mark_eV": -2.6}, "Np 6d": {"electrons_per_atom": 1.7, "centre_eV": null, "lower_mark_eV": null, "upper_mark_eV": -3.0}, "Np 5f": {"electrons_per_atom": 4.2, "centre_eV": -0.3, "lower_mark_eV": -2.1, "upper_mark_eV": 0.0}, "Cl 3p": {"electrons_per_atom": 5.5, "centre_eV": -3.26, "lower_mark_eV": -4.5, "upper_mark_eV": -2.2}}, "shares_within_0.3_eV_of_the_valence_band_top_percent": {"Np 5f": 90, "Cl 3p": 9, "the rest": 1}, "shares_within_0.3_eV_of_the_conduction_band_bottom_percent": {"In 5p": 45, "Np 5f": 44, "Cl 3p": 3, "Np 6d": 2, "the rest": 5}, "shares_of_the_highest_filled_state_percent": {"Np 5f": 85, "Cl 3p": 13, "In 5s": 1, "the rest": 1}, "shares_of_the_lowest_empty_state_percent": {"In 5p": 83, "Np 6d": 6, "Cl 3p": 2, "the rest": 9}, "other_spins_edge_below_the_valence_band_top_eV": 1.04, "other_spins_edge_above_the_conduction_band_bottom_eV": 0.03, "top_and_bottom_have_opposite_spins": false}, "ground_state": {"method": "r²SCAN+U", "program": "dft", "energy_above_hull_meV_per_atom": 52, "magnetic_order": "ferromagnetic", "kind_of_order_is_decided_in_this_method": false}, "notes_on_the_results": {"notes": ["Part of In 5p lies far down, among the s bands, which pull its lower mark down to −15.4 eV, and can pull its centre too, which comes out at −5.07 eV, so neither is given as a value.", "Part of Np 6d lies far down, among the s bands, which pull its lower mark down to −15.5 eV, and can pull its centre too, which comes out at −5.89 eV, so neither is given as a value.", "The remaining notes are on the crystal's structure and ground state.", "The magnetic order is undecided, since the lowest states are too close to rank with confidence. The spins lie 7.3 Å or more apart and hardly couple, so they would be paramagnetic at all but the lowest temperatures.", "The gap depends on the order: in r²SCAN+U and on the same k-points, another state, with opposed spins and no net moment, has a gap that is 0.05 eV wider.", "The electrons with a U may settle in several states, and this is the lowest that a search found in this cell."]}, "run_times": {"this_property": ["r²SCAN+U single point with density of states (10 atoms, 5×5×5 k-mesh, 11×11×11 k-mesh for the density of states, spin-polarised): 1.8 min on 16 vCPUs (Intel Xeon)."]}}